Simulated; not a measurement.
{"formula": "Sr2PdZn", "space_group": "R3m", "property": "one free layer's structure and bands, and the energy to peel it off the crystal", "method": {"name": "r²SCAN+rVV10", "program": "dft", "known_error": "In our tests its exfoliation energies lay within the wide scatter of measurements for three crystals and 35% under the one measurement for a fourth, and of gapless layers only graphene has been compared, whose work function it put 0.3 eV too low."}, "notes": ["Those differ slightly, which adds to the error of any difference between the runs, and can by itself fail a check.", "The layer's values leave out spin–orbit coupling.", "The layer was relaxed with about 14 Å of vacuum between its images, keeping its symmetry, and wasn't tested for distortions or unstable vibrations. Its cell is converged to about 0.3% by its stress, with any steps made between relaxations in fixed cells.", "The space group and the ground state are the bulk crystal's, as are the sizes of the errors in the later notes, though their warnings about the method hold for the layer too."], "caution": "Some of these results are doubtful; see the notes after them.", "structure": {"free_layer": {"layer_group_in_its_standard_setting": "p-6m2", "cell": {"a": 4.429, "b": 4.429, "gamma": 120.0}, "columns": ["element", "x", "y", "height_Å"], "atoms": [["Sr", 0.0, 0.0, -1.971], ["Sr", 0.0, 0.0, 1.971], ["Pd", 0.3333, 0.6667, 0.0], ["Zn", 0.6667, 0.3333, 0.0]], "relaxed_in": "r²SCAN+rVV10"}, "bulk_crystal": {"cell": {"a": 4.401, "c": 23.413}, "sites": [["Sr", "3a", 0, 0, 0], ["Sr", "3a", 0, 0, 0.1735], ["Pd", "3a", 0, 0, 0.4196], ["Zn", "3a", 0, 0, 0.7536]], "relaxed_in": "r²SCAN+rVV10", "starting_structure": "a calculated one from the Open Quantum Materials Database"}}, "values": {"exfoliation_energy_meV_per_Å2": 44.2, "exfoliation_energy_meV_per_atom": 185, "layer_band_gap_eV": 0.0, "layer_states_at_fermi_level_per_eV_per_atom": 0.65, "layer_work_function_eV": 2.92, "layer_magnetic_order": "none", "layer_thickness_between_outermost_nuclei_Å": 3.94, "layer_strain_when_freed_percent": 0.6, "layer_spacing_in_the_crystal_Å": 7.8, "shortest_contact_between_layers_Å": 4.52}, "ground_state": {"method": "r²SCAN+rVV10", "program": "dft", "energy_above_hull_meV_per_atom": 0, "magnetic_order": "none"}, "notes_on_the_results": {"notes": ["The shortest contact between the crystal's layers is Sr–Sr, which may be partly a chemical bond, unlike those in the van der Waals crystals of our tests."]}, "run_times": {"this_property": ["r²SCAN+rVV10 single point (4 atoms, 1,521 k-points): 65 s on 4 vCPUs (AMD EPYC).", "r²SCAN+rVV10 single point (4 atoms, 1,521 k-points): 29 s on 16 vCPUs (AMD EPYC).", "r²SCAN+rVV10 single point, 4 runs (4 atoms, 169 k-points, cell with vacuum): from 14 s to 88 s (spin-polarised) on 4 vCPUs (AMD EPYC), summing to 3.2 min.", "r²SCAN+rVV10 relaxation in a fixed cell, 3 runs (4 atoms, 169 k-points, cell with vacuum): from 34 s (3 steps) to 51 s (4 steps) on 4 vCPUs (AMD EPYC), summing to 2.2 min.", "r²SCAN+rVV10 single point with band energies (4 atoms, 169 k-points, bands at 90 k-points, cell with vacuum): 28 s on 4 vCPUs (AMD EPYC).", "Together these used 36 vCPU-minutes."]}}